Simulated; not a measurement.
{"formula": "ZrTiNb14", "space_group": "Cmmm", "property": "electric field gradients and quadrupole couplings", "method": {"name": "r²SCAN", "program": "dft", "known_error": "In our tests on 74 crystals, 83 quadrupole couplings of various elements lay typically 10% from the measured ones, and within 25% four times in five, though small ones can be far off."}, "notes": ["The gradients are for atoms at rest. Vzz is the tensor's principal value of largest size. A coupling is the size of eQVzz/h, for the isotope's tabulated quadrupole moment Q (Stone, IAEA, INDC(NDS)-0833, 2021). A site's number counts its element's sites in the structure's order."], "caution": "Some of these results are doubtful; see the notes after them.", "values": {"sites": {"Zr": {"Vzz_1e21_V_per_m2": 1.23, "asymmetry": 0.37, "isotope": "91Zr", "quadrupole_coupling_size_MHz": 5.22, "highest_NQR_line_MHz": 1.53}, "Ti": {"Vzz_1e21_V_per_m2": 0.76, "asymmetry": 0.48, "isotope": "49Ti", "quadrupole_coupling_size_MHz": 4.51, "highest_NQR_line_MHz": 0.943}, "Nb1": {"Vzz_1e21_V_per_m2": -2.43, "asymmetry": 0.58, "Vzz_axis": "along b", "isotope": "93Nb", "quadrupole_coupling_size_MHz": 18.8, "highest_NQR_line_MHz": 3.05}, "Nb2": {"Vzz_1e21_V_per_m2": 2.89, "asymmetry": 0.55, "Vzz_axis": "along c", "isotope": "93Nb", "quadrupole_coupling_size_MHz": 22.4, "highest_NQR_line_MHz": 3.64}, "Nb3": {"Vzz_1e21_V_per_m2": 3.75, "asymmetry": 0.15, "Vzz_axis": "towards a neighbouring Zr", "isotope": "93Nb", "quadrupole_coupling_size_MHz": 29.0, "highest_NQR_line_MHz": 4.83}, "Nb4": {"Vzz_1e21_V_per_m2": -0.93, "asymmetry": 0.15, "Vzz_axis": "towards a neighbouring Nb", "isotope": "93Nb", "quadrupole_coupling_size_MHz": 7.17, "highest_NQR_line_MHz": 1.19}, "Nb5": {"Vzz_1e21_V_per_m2": 1.25, "asymmetry": 0.35, "Vzz_axis": "along c", "isotope": "93Nb", "quadrupole_coupling_size_MHz": 9.68, "highest_NQR_line_MHz": 1.6}, "Nb6": {"Vzz_1e21_V_per_m2": 3.33, "asymmetry": 0.8, "Vzz_axis": "at 23° to its shortest bond (to Nb)", "isotope": "93Nb", "quadrupole_coupling_size_MHz": 25.7, "highest_NQR_line_MHz": 4.06}}}, "structure": {"cell": {"a": 6.638, "b": 9.48, "c": 9.271}, "sites": [["Zr", "2a", 0, 0, 0], ["Ti", "2b", 0.5, 0, 0], ["Nb", "2c", 0.5, 0, 0.5], ["Nb", "2d", 0, 0, 0.5], ["Nb", "4e", 0.25, 0.25, 0], ["Nb", "4f", 0.25, 0.25, 0.5], ["Nb", "8n", 0, 0.2516, 0.247], ["Nb", "8o", 0.2528, 0, 0.2597]], "relaxed_in": "r²SCAN", "starting_structure": "a calculated one from the Alexandria database"}, "ground_state": {"method": "r²SCAN", "program": "dft", "energy_above_hull_meV_per_atom": 34, "magnetic_order": "none"}, "notes_on_the_results": {"notes": ["At Nb1, a coarser mesh of k-points changes the gradient by 7%.", "At Nb4, a coarser mesh of k-points changes the gradient by 17%.", "At Nb5, a coarser mesh of k-points changes the gradient by 8%.", "By Löwdin's projections, Nb2's d orbitals hold 4.39 electrons, and dxy + dx²−y² − (dxz + dyz)/2 − dz² is −0.07, with z along the axis of Vzz; Nb3's d orbitals hold 4.44 electrons, and dxy + dx²−y² − (dxz + dyz)/2 − dz² is +0.03, with z along the axis of Vzz; Nb6's d orbitals hold 4.37 electrons, and dxy + dx²−y² − (dxz + dyz)/2 − dz² is −0.02, with z along the axis of Vzz. These counts move charge from anions to cations, so they compare only between sites with like neighbours, and to about 0.03 electron. A positive imbalance makes Vzz more positive, but uneven p orbitals, which aren't counted, often outweigh it.", "At Zr and Ti, a coarser mesh of k-points may change the gradient by up to a quarter, or by 0.04 × 10²¹ V/m² where it is small.", "Where the asymmetry is near 1, Vzz's sign and axis say little."]}, "run_times": {"this_property": ["r²SCAN single point with electric field gradients, 2 runs (16 atoms): 18 s (847 k-points) and 28 s (360 k-points) on 16 vCPUs.", "r²SCAN single point (16 atoms, 768 k-points): 65 s on 16 vCPUs (Intel Xeon).", "Together these used 30 vCPU-minutes."]}}